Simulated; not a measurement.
{"formula": "K3PaU2O9", "space_group": "P-3m1", "property": "band gap", "method": {"name": "HSE06, without phonons or spin–orbit coupling", "program": "dft", "known_error": "We have no test on such magnets, and in our tests on four magnetic dioxides of actinides HSE06 missed the measured gap by 0.3 eV on average."}, "notes": ["Spin–orbit coupling, which is left out, splits a partly filled f shell, and may change this gap markedly.", "The remaining notes are on the crystal's structure and ground state.", "Few compounds of Pa have been made, so a missing competing phase is likelier than usual.", "A partly filled 5f shell has several states in r²SCAN, and a calculation can end in one that is up to 0.1 eV per atom above the lowest, with another gap and another ranking of the magnetic orders.", "The ground state's moments on uranium are the spins alone, without the orbital moments that spin–orbit coupling brings. The real moments on uranium, and their order, may be quite different, or they may vanish.", "r²SCAN puts the filled 5f levels of uranium too high and the empty ones too low, so the real gap may be much wider than r²SCAN's, as it was by 1.5 to 2 eV in our tests of three dioxides.", "r²SCAN can choose the wrong magnetic order, or give one to a crystal that really has none."], "structure": {"cell": {"a": 6.111, "c": 7.485}, "sites": [["K", "1a", 0, 0, 0], ["K", "2d", "1/3", "2/3", 0.3314], ["Pa", "1b", 0, 0, 0.5], ["U", "2d", "1/3", "2/3", 0.8346], ["O", "3e", 0.5, 0, 0], ["O", "6i", 0.1676, 0.8324, 0.6681]], "relaxed_in": "r²SCAN", "starting_structure": "a calculated one from the Alexandria database"}, "values": {"band_gap_eV": 3.9, "gap_type": "indirect, but nearly direct", "valence_top_at": "K", "conduction_bottom_at": "A", "least_direct_gap_eV": 3.92, "least_direct_gap_at": "A", "band_gap_with_spin_orbit_eV": null}, "ground_state": {"method": "r²SCAN", "program": "dft", "energy_above_hull_meV_per_atom": 0, "band_gap_eV": 1.77, "band_gap_with_spin_orbit_eV": 1.34, "magnetic_order": "antiferromagnetic"}, "notes_on_the_results": {"notes": ["HSE06 with spin–orbit coupling isn't set up here for magnets. The change that the coupling makes in r²SCAN would leave a gap of 3.47 eV, but what it does to this partly filled shell there needn't hold in HSE06."]}, "run_times": {"this_property": ["HSE06 single point with band energies, 2 runs (15 atoms, 36 k-points, bands at 3 k-points, spin-polarised): 1.9 to 2.9 min each on 16 vCPUs (Intel Xeon).", "PBEsol+U single point, 2 runs (15 atoms, 18 k-points, spin-polarised): 24 s each on 4 vCPUs (Intel Xeon).", "PBEsol+U search for the lowest filling of the orbitals (15 atoms, 18 k-points, spin-polarised, light settings): 47 s on 4 vCPUs (Intel Xeon).", "Together these used 83 vCPU-minutes."]}}